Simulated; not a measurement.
{"formula": "MnTi(BO3)2", "space_group": "R-3", "property": "electric field gradients and quadrupole couplings", "method": {"name": "r²SCAN+U (U = 1.7 eV on Mn and 1.4 eV on Ti)", "program": "dft", "known_error": "In our tests on 74 crystals, none a known magnet or with a U, 83 quadrupole couplings lay typically 10% from the measured ones, but small ones can be far off, and in four salts with nearly degenerate d orbitals Fe's Mössbauer splittings were mostly 1.6 to 3 times too large."}, "notes": ["The gradients are for atoms at rest. Vzz is the tensor's principal value of largest size. A coupling is the size of eQVzz/h, for the isotope's tabulated quadrupole moment Q (Stone, IAEA, INDC(NDS)-0833, 2021).", "The gradients are those of the magnetic state, whose order, uneven filling of the orbitals or slight distortion can give a site a gradient or an asymmetry that the structure's symmetry forbids. Where it makes a site's atoms differ, the largest is given. An NQR line leaves out the hyperfine field of that order, which would split it.", "The remaining notes are on the crystal's structure and ground state.", "In our tests on oxides of divalent Mn or Ni, the gap in r²SCAN with a U was mostly too narrow, by up to 1.8 eV.", "r²SCAN+U can choose the wrong magnetic order, or give one to a crystal that really has none."], "caution": "The crystal's structure or ground state is in some doubt; see the notes after the results.", "structure": {"cell": {"a": 4.715, "c": 14.923}, "sites": [["Mn", "3a", 0, 0, 0], ["Ti", "3b", 0, 0, 0.5], ["B", "6c", 0, 0, 0.2437], ["O", "18f", 0.027, 0.3044, 0.2444]], "relaxed_in": "r²SCAN+U (U = 1.7 eV on Mn and 1.4 eV on Ti)", "starting_structure": "a calculated one from the Open Quantum Materials Database"}, "values": {"sites": {"Mn": {"Vzz_1e21_V_per_m2": -1.57, "asymmetry": 0.0, "isotope": "55Mn", "quadrupole_coupling_size_MHz": 12.6, "highest_NQR_line_MHz": 3.77}, "Ti": {"Vzz_1e21_V_per_m2": -1.28, "asymmetry": 0.0, "isotope": "49Ti", "quadrupole_coupling_size_MHz": 7.67, "highest_NQR_line_MHz": 1.64}, "B": {"Vzz_1e21_V_per_m2": 2.76, "asymmetry": 0.0, "Vzz_axis": "along c", "isotope": "11B", "quadrupole_coupling_size_MHz": 2.71, "highest_NQR_line_MHz": 1.36}, "O": {"Vzz_1e21_V_per_m2": -5.95, "asymmetry": 0.76, "isotope": "17O", "quadrupole_coupling_size_MHz": 3.68, "highest_NQR_line_MHz": 1.01}}}, "ground_state": {"method": "r²SCAN+U", "program": "dft", "energy_above_hull_meV_per_atom": 4, "magnetic_order": "antiferromagnetic", "kind_of_order_is_decided_in_this_method": false}, "notes_on_the_results": {"notes": ["By Löwdin's projections, B's p orbital along the axis of Vzz holds 0.51 electrons, and the two across it 0.64 each on average. These counts move charge from anions to cations, so they compare only between sites with like neighbours, and to about 0.03 electron. In our tests an imbalance of under 0.2 electron followed the gradient poorly.", "The remaining notes are on the crystal's structure and ground state.", "The magnetic order is undecided, since the lowest states are too close to rank with confidence.", "The gap depends on the order: in r²SCAN+U and on the same k-points, another state, with a net moment of 5.0 μB per formula unit, has a gap that is 0.14 eV narrower."]}, "run_times": {"this_property": ["r²SCAN+U single point with electric field gradients (20 atoms, 256 k-points, spin-polarised): 29 s on 16 vCPUs (AMD EPYC).", "r²SCAN+U single point (20 atoms, 256 k-points, spin-polarised): 40 s on 16 vCPUs (AMD EPYC).", "Together these used 18 vCPU-minutes."]}}